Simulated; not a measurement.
{"formula": "SnSbF5", "space_group": "Cc", "property": "Bader charges", "method": {"name": "r²SCAN, with Bader's analysis of the density", "program": "our DFT code", "known_error": "In our tests on over 100 crystals, our DFT code's and VASP's mean charges of an element differed by 0.01 e in the median, and by about 0.3 e at most, in perchlorates, where our DFT code's match a calculation with all the electrons."}, "notes": ["Sites are numbered by element in the order of the structure's list, and are given only where an element's atoms differ by 0.05 e or more.", "A Bader charge is not an oxidation state: in a salt it's usually smaller, and in an alloy it also counts how the atoms share the space.", "Our own script averages the atoms' charges, and gives any maximum of the density on a bond between two like atoms of a non-metal or metalloid to those atoms.", "The values leave out spin–orbit coupling.", "The remaining notes are on the crystal's structure and ground state.", "The gap of a halide in r²SCAN is typically 25 to 35% too narrow, by our tests."], "caution": "The crystal's structure or ground state is in some doubt; see the notes after the results.", "values": {"mean_charges_e": {"Sn": 1.63, "Sb": 2.24, "F": -0.78}, "charges_of_unlike_sites_e": {"F1": -0.78, "F2": -0.78, "F3": -0.74, "F4": -0.79, "F5": -0.79}, "mean_basin_volumes_Å3": {"Sn": 23.9, "Sb": 18.6, "F": 15.3}}, "structure": {"cell": {"a": 7.699, "b": 6.917, "c": 9.104, "beta": 101.02}, "sites": [["Sn", "4a", 0, 0.0091, 0], ["Sb", "4a", -0.0103, 0.5242, 0.7882], ["F", "4a", 0.0809, 0.2272, 0.8633], ["F", "4a", -0.0393, 0.2125, 0.1642], ["F", "4a", 0.1152, 0.4486, 0.6352], ["F", "4a", 0.2395, 0.6439, 0.8765], ["F", "4a", 0.2755, 0.0657, 0.1148]], "relaxed_in": "r²SCAN", "starting_structure": "a calculated one from the Alexandria database"}, "ground_state": {"method": "r²SCAN", "program": "our DFT code", "energy_above_hull_meV_per_atom": 33, "magnetic_order": "none"}, "notes_on_the_results": {"notes": ["The remaining notes are on the crystal's structure and ground state.", "The crystal's relaxation moved far from the starting structure.", "The crystal lies 33 meV per atom above another structure of this formula, one built by analogy with a form of BaSbF₅, in space group Pbcm."]}, "run_times": {"this_property": ["Our DFT code, r²SCAN single point with Bader charges (14 atoms, 147 k-points): 29 s on 4 vCPUs (AMD EPYC)."]}}